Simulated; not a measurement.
{"formula": "Rh2CuZn3", "space_group": "P4/mmm", "property": "plasma frequency and Fermi velocity", "method": {"name": "r²SCAN", "program": "The DFT code and BoltzTraP2 26.3.1", "known_error": "In our tests on 28 metals, its plasma frequencies missed the measured ones by 13% in the median and were mostly too high, most of all in the magnets Fe and FeSn, at 1.7 and 2.6 times the measured."}, "notes": ["BoltzTraP2 interpolated the bands from 243 irreducible k-points. The sums over the Fermi surface are at 300 K, without spin–orbit coupling. The plasma frequency is Drude's, unscreened. All electrons are taken to have one mean free path λ, which isn't calculated. Correlations that make electrons heavier are left out."], "structure": {"cell": {"a": 3.017, "c": 8.6}, "sites": [["Rh", "2g", 0, 0, 0.3257], ["Cu", "1a", 0, 0, 0], ["Zn", "1d", 0.5, 0.5, 0.5], ["Zn", "2h", 0.5, 0.5, 0.1637]], "relaxed_in": "r²SCAN", "starting_structure": "a calculated one from the Alexandria database"}, "values": {"plasma_frequency_eV": 5.64, "rms_fermi_velocity_1e5_m_per_s": 7.84, "resistivity_times_mean_free_path_1e-16_ohm_m2": 12.5, "lowest_plasma_frequency_eV": 4.92, "highest_plasma_frequency_eV": 5.96, "resistivity_times_mean_free_path_along_best_axis_1e-16_ohm_m2": 10.8, "resistivity_times_mean_free_path_along_worst_axis_1e-16_ohm_m2": 17.9}, "ground_state": {"method": "r²SCAN", "program": "dft", "energy_above_hull_meV_per_atom": 35, "magnetic_order": "none"}, "notes_on_the_results": {"notes": ["The plasma frequency is 5.96 eV in the ab plane and 4.92 along c, with a root mean square of 5.64. On their own k-mesh, these sums have 0.26 states per eV and atom at the Fermi level.", "The resistivity times λ is 10.8 × 10⁻¹⁶ Ω m² in the ab plane and 17.9 along c, with a harmonic mean of 12.5.", "The remaining notes are on the crystal's structure and ground state.", "The crystal lies 35 meV per atom above another structure of this formula, one from Alexandria in space group Cmmm."]}, "run_times": {"this_property": ["r²SCAN single point with band energies, 3 runs (6 atoms, 588 k-points): from 15 s (bands at 105 k-points) to 22 s (bands at 243 k-points) on 4 vCPUs (Intel Xeon), summing to 58 s.", "BoltzTraP2, band interpolation and Boltzmann transport, 2 runs (6 atoms, 7 bands): 11 s (243 irreducible k-points) and 12 s (105 irreducible k-points) on 4 vCPUs (Intel Xeon).", "Together these used 5.4 vCPU-minutes."]}}